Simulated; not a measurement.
{"formula": "Si3N4", "space_group": "P31c", "property": "a dopant's or impurity's charge states, levels and formation energy", "of": {"defect": "C on Si's site", "site": ["Si", "6c", 0.082, 0.5124, 0]}, "series": ["Guests on Si's site in Si3N4 (P31c)", "C on Si's site in different crystals"], "results": {"r²SCAN": {"method": {"name": "r²SCAN supercell at one k-point, searched from several starting structures in PBEsol, corrected for its size, and set against HSE06's band edges, with the energies of the states that are stable or nearly so from a larger supercell of 168 atoms", "program": "VASP 6.6.1 for the supercells and the alignment of the band edges, and our DFT code for the host's permittivities, gap in HSE06 and competing phases, with our own scripts for the search, the relaxations and the size correction", "known_error": "As it's run here, against 16 measured levels of s and p elements on a site (12 in Si or Ge), this method was 0.09 eV off on average, or 7% of the gap (34% at worst), where guessing mid-gap is 31% off. That passed our mark. It gave no value for 2 more. The tests of the method as it's run here weren't blind: the calculation, and our rules for which values count, were refined after results on those cases had been seen, though nothing was fitted to them. Localised holes have come out as much as 0.8 eV too deep, which for Zn in Ga₂O₃ was 108% of the measured depth. Formation energies were checked only for 8 interstitial 3d metals in Si, and were 0.43 eV (16%) from measured ones on average, and mostly too low.", "formation_energies": "They are VASP's, all raised by 0.01 eV, which is our DFT code's difference from it on single points at a charge of 0, each with its own elements. That is because VASP's PAW files here are lighter."}, "values": {"host_band_gap_in_HSE06_eV": 6.13, "stable_charges": [1, 0, -1, -2], "transition_levels": [{"charges": "+1/0", "rests_on": "the carrier's orbital in the distorted cell without it, which avoids self-interaction", "above_valence_band_eV": 0.75, "below_conduction_band_eV": 5.39, "kind": "hole localised at the defect"}, {"charges": "0/-1", "above_valence_band_eV": 4.4, "below_conduction_band_eV": 1.73}, {"charges": "-1/-2", "above_valence_band_eV": 4.93, "below_conduction_band_eV": 1.2}], "formation_energy_with_fermi_level_at_valence_band_top_eV": {"+1": 3.52, "0": 4.26, "-1": 8.66, "-2": 13.59}, "formation_energy_with_fermi_level_in_mid_gap_eV": 4.26, "growth_for_these_energies": {"favours_the_defect": "most", "chemical_potentials_from_elements_at_0_K_eV": {"C": 0.0, "Si": -1.6}, "in_equilibrium_with": ["elemental C", "N₂ gas at 1000 K and 1 bar"]}, "unpaired_electrons": {"+1": 1, "0": 0, "-1": 1, "-2": 0}, "capture_of_a_carrier": {"charge_before": -1, "captures": "hole", "zero_phonon_line_eV": 4.4, "relaxation_energy_eV": 1.1, "mean_phonon_energy_meV": 74, "huang_rhys_factor": 14.9, "classical_barrier_to_nonradiative_capture_eV": 2.48, "emission_peak_if_radiative_eV": 3.3, "emission_width_at_300_K_eV": 0.71}}, "bader_charges": {"method": "Bader's partition of r²SCAN's density in our DFT code, on VASP's structures and spins, in units of e. They are usually much smaller than formal charges.", "by_the_cell's_charge": {"0": {"guest": 1.17, "atom_that_it_replaces": 3.21, "nearest_neighbours": [{"element": "N", "count": 4, "mean_charge": -1.88, "in_the_perfect_crystal": -2.41}]}, "−1": {"guest": 1.1, "atom_that_it_replaces": 3.21, "nearest_neighbours": [{"element": "N", "count": 3, "mean_charge": -1.96, "in_the_perfect_crystal": -2.41}]}, "−2": {"guest": 0.4, "atom_that_it_replaces": 3.21, "nearest_neighbours": [{"element": "N", "count": 3, "mean_charge": -1.96, "in_the_perfect_crystal": -2.41}]}}}, "second_code": {"method": "Our DFT code repeated the stable states in r²SCAN as single points on VASP's structures and spins, with its own PAW files and its own energies of the elements. It then searched each for a lower electronic state, with the spin free and the atoms held. The structures, the band edges, any change in a larger supercell and any hydrogen-like estimate are taken from the first calculation, so those aren't checked. For a localised carrier only the closed shell at its structure was repeated, since its energy is taken from that.", "levels_above_valence_band": {"(+1/0)": {"VASP_eV": 0.75, "dft_eV": 0.78, "difference_as_percent_of_the_gap": 0.5}, "(0/−1)": {"VASP_eV": 4.4, "dft_eV": 4.39, "difference_as_percent_of_the_gap": -0.1}, "(−1/−2)": {"VASP_eV": 4.93, "dft_eV": 4.9, "difference_as_percent_of_the_gap": -0.5}}, "formation_energy_from_the_elements_in_mid_gap": {"VASP_eV": 5.85, "dft_eV": 5.86, "difference_as_percent": 0.1}, "search_by_charge": {"0": "It found no state more than 0.05 eV lower.", "−1": "It found no state more than 0.05 eV lower.", "−2": "It found no state more than 0.05 eV lower."}}, "g0w0": {"method": "Our DFT code ran G₀W₀ from r²SCAN, without spin–orbit coupling, on the host's own cell, with a k-mesh of 3×2×2, and on the defect's closed shells, with the supercell's 84 sites and one k-point. A closed shell's quasiparticle gives the level with the atoms held, and our own code corrects that for the cell's size, taking its charge as a point. VASP's energy of the relaxation that follows is added where an electron leaves, and subtracted where one arrives. A level that takes several electrons at once is the mean of its steps. These levels weren't converged in the cell's size or checked against measurements, and a d or f level can depend strongly on the functional from which G₀W₀ starts.", "host's_gap_eV": 6.94, "levels": {"(0/−1)": {"r²SCAN's_level_as_percent_of_HSE06's_gap": 72, "G₀W₀'s_level_above_its_valence_band_eV": 4.96, "as_percent_of_its_gap": 71, "steps": [{"from_charge": 0, "to_charge": -1, "G₀W₀'s_level_with_the_atoms_held_eV": 6.76, "r²SCAN's_relaxation_energy_eV": 1.82, "change_in_a_larger_supercell_eV": 0.02}]}, "(−1/−2)": {"r²SCAN's_level_as_percent_of_HSE06's_gap": 80, "G₀W₀'s_level_above_its_valence_band_eV": 5.17, "as_percent_of_its_gap": 75, "steps": [{"from_charge": -2, "to_charge": -1, "G₀W₀'s_level_with_the_atoms_held_eV": 3.1, "r²SCAN's_relaxation_energy_eV": 2.02, "change_in_a_larger_supercell_eV": 0.06}]}}}}, "HSE06": {"method": {"name": "HSE06 supercell at one k-point, with the atoms relaxed from where r²SCAN left them after a search in PBEsol, and corrected for its size, with r²SCAN's changes of energy in a larger supercell of 168 atoms", "program": "Our DFT code, after the semilocal runs in VASP 6.6.1, with our own scripts for the search, the relaxations and the size correction", "known_error": "As it's run here, against 18 measured levels of s and p elements on a site (13 in Si or Ge), this method was 0.08 eV off on average, or 9% of the gap (36% at worst), and mostly too high, where guessing mid-gap is 32% off. That passed our mark. The tests of the method as it's run here weren't blind: the calculation, and our rules for which values count, were refined after results on those cases had been seen, though nothing was fitted to them. It usually binds a localised hole less deeply than the study in r²SCAN does."}, "values": {"host_band_gap_eV": 6.13, "stable_charges": [1, 0, -1, -2], "transition_levels": [{"charges": "+1/0", "above_valence_band_eV": 0.3, "below_conduction_band_eV": 5.83}, {"charges": "0/-1", "above_valence_band_eV": 4.44, "below_conduction_band_eV": 1.69}, {"charges": "-1/-2", "above_valence_band_eV": 4.75, "below_conduction_band_eV": 1.38}], "capture_of_a_carrier": {"charge_before": -1, "captures": "hole", "zero_phonon_line_eV": 4.44, "relaxation_energy_eV": 1.28, "mean_phonon_energy_meV": 78, "huang_rhys_factor": 16.3, "classical_barrier_to_nonradiative_capture_eV": 1.96, "emission_peak_if_radiative_eV": 3.16, "emission_width_at_300_K_eV": 0.78}}}, "DD-RSH-CAM": {"method": {"name": "DD-RSH-CAM supercell at one k-point, with the atoms relaxed from where r²SCAN left them after a search in PBEsol, and corrected for its size, with r²SCAN's changes of energy in a larger supercell of 168 atoms", "program": "Our DFT code, after the semilocal runs in VASP 6.6.1, with our own scripts for the search, the relaxations and the size correction", "known_error": "As it's run here, against 16 measured levels of s and p elements on a site (13 in Si or Ge), this method was 0.10 eV off on average, or 10% of the gap (42% at worst), and mostly too high, where guessing mid-gap is 31% off. That passed our mark. It gave no value for 2 more. The tests of the method as it's run here weren't blind: the calculation, and our rules for which values count, were refined after results on those cases had been seen, though nothing was fitted to them. Localised holes have come out over 1 eV too deep, which for Li in MgO is over 150% of the measured depth."}, "values": {"host_band_gap_eV": 7.26, "stable_charges": [1, 0, -1, -2], "transition_levels": [{"charges": "+1/0", "above_valence_band_eV": 1.15, "below_conduction_band_eV": 6.11}, {"charges": "0/-1", "above_valence_band_eV": 4.94, "below_conduction_band_eV": 2.32}, {"charges": "-1/-2", "above_valence_band_eV": 5.51, "below_conduction_band_eV": 1.75}], "capture_of_a_carrier": {"charge_before": -1, "captures": "hole", "zero_phonon_line_eV": 4.94, "relaxation_energy_eV": 1.21, "mean_phonon_energy_meV": 86, "huang_rhys_factor": 14.0, "classical_barrier_to_nonradiative_capture_eV": 2.89, "emission_peak_if_radiative_eV": 3.74, "emission_width_at_300_K_eV": 0.79}}}}, "agreement": "The functionals r²SCAN, HSE06 and DD-RSH-CAM agree that this defect can turn positive (a donor level) or negative (an acceptor level), and that it is stable at a charge of +1, 0, −1 and −2. A level counts here however deep it is, and needn't dope the crystal. Of the levels that can be compared, (+1/0) differs most: r²SCAN, HSE06 and DD-RSH-CAM put it 12%, 5% and 16% of the way up their gaps, and differ by 11% of the gap. These results aren't independent: the hybrids start from r²SCAN's structures and spins, or from each other's, and try no other charge, and r²SCAN takes HSE06's band edges.", "formation_energy_from_the_elements_in_mid_gap": {"about": "The guest comes from its element at 0 K, and any atom that it replaces returns to its own, so no compound limits their chemical potentials. The Fermi level is in the middle of HSE06's gap, and each method has its own lowest charge there. The elements have r²SCAN's structures and magnetic orders in each method, but for weak moments and moves worth under 0.05 eV, and any change that r²SCAN found in a larger supercell is added in each. Unless it's noted otherwise, the r²SCAN and rev-vdW-DF2 values are VASP's, shifted by our DFT code's difference from it on single points in r²SCAN. The HSE06 value comes from the same code and supercells as its levels, with no dispersion forces. The rev-vdW-DF2 value comes from single points in VASP on r²SCAN's structures and spins, at each charge within 0.5 eV of the lowest in r²SCAN. HSE06's and rev-vdW-DF2's formation energies haven't been checked against measurements.", "r²SCAN": {"program": "VASP, shifted towards our DFT code", "charge": 0, "energy_eV": 5.86}, "HSE06": {"program": "our DFT code", "charge": 0, "energy_eV": 5.7, "by_charge_with_fermi_level_at_valence_band_top_eV": {"+1": 5.41, "0": 5.7, "−1": 10.14, "−2": 14.89}}, "rev-vdW-DF2": {"program": "VASP, shifted towards our DFT code", "charge": 0, "energy_eV": 5.11}, "agreement": {"on_the_sign": "they agree", "spread_eV": 0.75, "spread_as_percent_of_the_mean_size": 13}}, "explaining_quantities": {"about": "These are for the first supercell, and the charges that came out stable, except those whose energy is only an estimate. Each functional relaxes from the last one's structure, and stops once it's predicted to gain under 8 meV more (16 in r²SCAN, after its first step), so distances may be a few hundredths of an Å off its own minimum, or still the last one's. One k-point can split bonds that should be equal, by as much as 6% for a soft centre in a narrow gap, and so a splitting of that size doesn't show a real distortion. A guest's move off its site may be false too. Orbitals are Kohn–Sham ones at the supercell's one k-point, which misses the band edges, and count from that functional's own valence-band top with no correction for the cell's charge, so they aren't transition levels. The nearest atoms needn't all be bonded.", "host_band_edges_on_r²SCAN's_structure_with_the_mean_potentials_aligned": {"r²SCAN": {"valence_band_top_eV": 0.0, "conduction_band_bottom_eV": 5.33}, "HSE06": {"valence_band_top_eV": -0.71, "conduction_band_bottom_eV": 5.42}}, "host_static_permittivity_in_r²SCAN_principal_values": [7.6, 7.8, 7.8], "r²SCAN": {"moments_and_shares": "within VASP's atomic spheres", "nearest_atoms_of_the_replaced_atom_Å": {"N": [1.73, 1.74, 1.74, 1.75]}, "by_charge": {"+1": {"nearest_atoms_Å": {"N": [1.39, 1.39, 1.41], "Si": [2.72]}, "guest_off_its_site_Å": 0.67, "largest_move_of_a_host_atom_Å": 0.39, "percent_of_the_trapped_carrier_on_the_guest": 0}, "0": {"nearest_atoms_Å": {"N": [1.5, 1.52, 1.54, 1.57]}, "guest_off_its_site_Å": 0.08, "largest_move_of_a_host_atom_Å": 0.24, "the_cell's_moment_μB": 0, "highest_filled_orbital": {"eV": -0.05, "percent_on_the_guest": 0}, "lowest_empty_orbital": {"eV": 5.08, "percent_on_the_guest": 22}}, "-1": {"nearest_atoms_Å": {"N": [1.43, 1.45, 1.46, 2.43]}, "guest_off_its_site_Å": 0.54, "largest_move_of_a_host_atom_Å": 0.26, "the_cell's_moment_μB": 1, "moment_on_the_guest_μB": 0.47, "highest_filled_orbital": {"eV": 2.95, "percent_on_the_guest": 52}, "lowest_empty_orbital": {"eV": 5.14, "percent_on_the_guest": 45}}, "-2": {"nearest_atoms_Å": {"N": [1.47, 1.5, 1.53], "Si": [1.93]}, "guest_off_its_site_Å": 1.07, "largest_move_of_a_host_atom_Å": 0.39, "the_cell's_moment_μB": 0, "highest_filled_orbital": {"eV": 2.17, "percent_on_the_guest": 36}, "lowest_empty_orbital": {"eV": 5.52, "percent_on_the_guest": 9}}}}, "HSE06": {"moments_and_shares": "Hirshfeld's and Voronoi's, in our DFT code", "nearest_atoms_of_the_replaced_atom_Å": {"N": [1.73, 1.74, 1.74, 1.75]}, "by_charge": {"+1": {"nearest_atoms_Å": {"N": [1.38, 1.39, 1.41, 2.67]}, "guest_off_its_site_Å": 0.62, "largest_move_of_a_host_atom_Å": 0.38, "the_cell's_moment_μB": 1, "moment_on_the_guest_μB": 0.01, "highest_filled_orbital": {"eV": -0.14, "percent_on_the_guest": 0}, "lowest_empty_orbital": {"eV": 2.36, "percent_on_the_guest": 2}}, "0": {"nearest_atoms_Å": {"N": [1.5, 1.52, 1.54, 1.57]}, "guest_off_its_site_Å": 0.08, "largest_move_of_a_host_atom_Å": 0.25, "the_cell's_moment_μB": 0, "highest_filled_orbital": {"eV": -0.05, "percent_on_the_guest": 0}, "lowest_empty_orbital": {"eV": 5.96, "percent_on_the_guest": 7}}, "-1": {"nearest_atoms_Å": {"N": [1.42, 1.45, 1.46, 2.44]}, "guest_off_its_site_Å": 0.54, "largest_move_of_a_host_atom_Å": 0.27, "the_cell's_moment_μB": 1, "moment_on_the_guest_μB": 0.52, "highest_filled_orbital": {"eV": 3.09, "percent_on_the_guest": 43}, "lowest_empty_orbital": {"eV": 5.82, "percent_on_the_guest": 35}}, "-2": {"nearest_atoms_Å": {"N": [1.47, 1.5, 1.53], "Si": [1.92]}, "guest_off_its_site_Å": 1.07, "largest_move_of_a_host_atom_Å": 0.39, "the_cell's_moment_μB": 0, "highest_filled_orbital": {"eV": 2.2, "percent_on_the_guest": 34}, "lowest_empty_orbital": {"eV": 6.35, "percent_on_the_guest": 2}}}}, "DD-RSH-CAM": {"moments_and_shares": "Hirshfeld's and Voronoi's, in our DFT code", "nearest_atoms_of_the_replaced_atom_Å": {"N": [1.73, 1.74, 1.74, 1.75]}, "by_charge": {"+1": {"nearest_atoms_Å": {"N": [1.38, 1.39, 1.4, 2.68]}, "guest_off_its_site_Å": 0.63, "largest_move_of_a_host_atom_Å": 0.39, "the_cell's_moment_μB": 1, "moment_on_the_guest_μB": 0.01, "highest_filled_orbital": {"eV": -0.14, "percent_on_the_guest": 0}, "lowest_empty_orbital": {"eV": 3.87, "percent_on_the_guest": 2}}, "0": {"nearest_atoms_Å": {"N": [1.5, 1.51, 1.54, 1.57]}, "guest_off_its_site_Å": 0.09, "largest_move_of_a_host_atom_Å": 0.25, "the_cell's_moment_μB": 0, "highest_filled_orbital": {"eV": -0.05, "percent_on_the_guest": 0}, "lowest_empty_orbital": {"eV": 7.08, "percent_on_the_guest": 7}}, "-1": {"nearest_atoms_Å": {"N": [1.42, 1.45, 1.46, 2.46]}, "guest_off_its_site_Å": 0.54, "largest_move_of_a_host_atom_Å": 0.27, "the_cell's_moment_μB": 1, "moment_on_the_guest_μB": 0.54, "highest_filled_orbital": {"eV": 3.1, "percent_on_the_guest": 42}, "lowest_empty_orbital": {"eV": 7.09, "percent_on_the_guest": 30}}, "-2": {"nearest_atoms_Å": {"N": [1.46, 1.5, 1.53], "Si": [1.92]}, "guest_off_its_site_Å": 1.08, "largest_move_of_a_host_atom_Å": 0.39, "the_cell's_moment_μB": 0, "highest_filled_orbital": {"eV": 2.32, "percent_on_the_guest": 34}, "lowest_empty_orbital": {"eV": 7.48, "percent_on_the_guest": 2}}}}}, "structure": {"host": {"relaxed_in": "r²SCAN", "relaxed_by": "our DFT code", "cell": {"a": 7.753, "c": 5.62}, "sites": [["Si", "6c", 0.082, 0.5124, 0], ["Si", "6c", 0.0863, 0.8328, 0.2922], ["N", "2a", 0, 0, 0.2929], ["N", "2b", "1/3", "2/3", 0.9444], ["N", "6c", 0.0034, 0.6852, 0.0387], ["N", "6c", 0.0456, 0.3902, 0.2727]], "starting_structure": "a calculated one from the Materials Project"}, "defect_in_r²SCAN": {"supercell_vectors_Å": [[3.876, -6.714, 5.62], [-7.753, 0.0, 5.62], [-3.876, -6.714, -5.62]], "the_16_nearest_atoms_from_the_guest_by_charge_Å": {"+1": [["N", 0.09, -0.72, -1.18], ["N", -0.63, 1.24, 0.06], ["N", 0.58, -0.47, 1.19], ["Si", -0.43, -0.24, 2.67], ["N", 2.11, 1.57, -0.72], ["Si", -1.63, 1.86, -1.33], ["Si", 0.28, -2.54, -1.25], ["Si", -0.58, 2.41, 1.5], ["Si", 2.17, -1.38, 1.41], ["Si", -0.4, -0.19, -2.91], ["N", -1.98, -0.89, 2.35], ["N", -0.56, -3.15, 0.09], ["N", -0.75, 1.49, -2.75], ["N", 3.09, -0.93, 0.04], ["N", -0.72, 1.44, 2.89], ["N", -3.12, 0.96, -1.41]], "0": [["N", 1.2, 0.86, -0.29], ["N", -1.13, 1.0, 0.17], ["N", 0.18, -0.76, 1.33], ["N", -0.31, -1.03, -1.15], ["Si", 1.08, 2.6, -0.04], ["Si", -1.16, 2.05, 1.6], ["Si", 1.64, -1.76, 1.54], ["Si", -2.16, 1.47, -1.19], ["Si", 2.86, 0.31, -0.04], ["Si", -0.95, -0.6, 2.69], ["N", 2.61, -1.38, 0.17], ["Si", -0.91, -0.56, -2.77], ["Si", -0.25, -2.81, -1.14], ["N", -1.3, 1.11, -2.64], ["N", 0.35, 2.91, 1.52], ["N", -1.33, 1.07, 2.99]], "-1": [["N", 1.15, 0.69, -0.48], ["N", -1.21, 0.79, -0.1], ["N", 0.13, -0.94, 1.12], ["N", -0.36, -1.57, -1.81], ["Si", -1.29, 1.83, 1.29], ["Si", 1.01, 2.41, -0.35], ["Si", -1.04, -0.85, 2.41], ["Si", 2.77, 0.02, -0.38], ["Si", 1.53, -2.03, 1.19], ["Si", -2.19, 1.14, -1.53], ["N", 0.2, 2.7, 1.16], ["N", 2.48, -1.66, -0.2], ["N", -1.44, 0.82, 2.66], ["N", -1.38, 0.78, -3.01], ["Si", -0.99, -0.93, -3.19], ["Si", -0.37, -3.2, -1.62]], "-2": [["N", 1.15, 0.45, -0.81], ["N", 0.11, -1.32, 0.71], ["N", -1.33, 0.42, -0.62], ["Si", -1.1, 1.37, 0.81], ["Si", 1.05, 2.18, -0.78], ["Si", -1.03, -1.19, 2.01], ["N", 0.2, 2.56, 0.67], ["N", -1.42, 0.48, 2.27], ["Si", 2.73, -0.25, -0.8], ["Si", 1.52, -2.34, 0.74], ["N", -0.29, -1.87, -2.26], ["Si", -2.2, 0.84, -2.0], ["N", 2.47, -1.95, -0.64], ["N", 3.51, 0.29, 0.68], ["N", -2.6, -1.85, 1.71], ["N", 0.28, 2.95, -2.13]]}}}, "notes": {"on all the methods": ["Charges from +2 to −2 were calculated, in a supercell of 84 atoms whose images lie 9.6 Å apart. There, at one mean-value k-point, away from Γ, VASP relaxed 97 defect structures with PBEsol, and then, with r²SCAN, the best at each charge that the defect held. A relaxation stops, often at its first step in the second functional, once it is predicted to gain under 4 meV more in the first or 8 meV in the second (16 after its first step), and that gain is counted. One that runs out of steps may have up to 50 meV left. The size correction (after Kumagai and Oba) uses a static permittivity of 7.6 to 7.8 by axis. Of the structures in PBEsol, 28 began from random distortions on the reported site, at charges of 0, −1 and −2. Where PBEsol left other forms near the best there, the lowest few were relaxed in r²SCAN too. Last, six in PBEsol began from the best structure of a nearby charge. That stage found no clearly lower state that is counted. Each of two sites of Si had its own search through the charges. The numbers here are for the site Si1, on which the defect costs least in r²SCAN, to within 0.1 eV, in mid-gap.", "The levels on the other site are only for information, and are from r²SCAN's energies in the first supercell, counted from HSE06's valence-band top. On Si2 it costs 0.06 eV more in mid-gap, and has (+1/0) at 0.46 eV; (0/−1) at 4.39 eV; (−1/−2) at 4.48 eV.", "An electron that might trap itself beside it wasn't sought.", "Only the nearest neighbours are listed, so longer bonds may be left out.", "An element's sites are numbered in the order in which the structure lists them.", "Every value leaves out spin–orbit coupling, which in r²SCAN hardly changes the host's gap.", "The host was relaxed with its symmetry kept. On a coarser k-mesh that both codes took, VASP's gap with the supercell's PAW files differs from our DFT code's in HSE06 by +0.006 eV (+0.1%), and in DD-RSH-CAM by +0.043 eV (+0.6%). The conduction-band bottom is set by our DFT code's gap, so depths below it from VASP's cells would change by as much against VASP's own.", "DD-RSH-CAM's share of exact exchange comes from the electronic permittivity in r²SCAN, and wasn't made self-consistent. Fitted to the screening in the random-phase approximation on r²SCAN's bands, its inverse range is 1.46 Å⁻¹.", "The search can still miss a lower structure. In 91 settled defects of a random sample, twelve further random starting structures at each charge that they held lowered the least energy at some Fermi level by over 0.1 eV in 11, in r²SCAN's first supercell. The median of those falls was 0.4 eV (17% of the gap), and the largest 1.9 eV. Counting unstable charges too, 27 of 424 states fell by over 0.1 eV. This record's values include no such further random structures.", "To scale any error here, 0.1 eV is 1.6% of this crystal's gap in HSE06. The tests and other runs of ours that the methods' notes cite mostly used earlier builds of the programs."], "on r²SCAN": ["Aligned by the mean electrostatic potential, HSE06's valence-band top lies 0.71 eV below r²SCAN's, and its conduction-band bottom 0.09 eV above r²SCAN's, whose gap is 5.33 eV with the supercell's settings. Unless it is said below, a deep level stays put while those edges move, so its depth changes by that edge's shift.", "With r²SCAN, VASP also relaxed the states that are stable or nearly so in a larger supercell, of 168 atoms whose images lie 13.4 Å apart, and corrected them likewise. That changed their energies by +0.03 eV at +1 with the hole trapped, −0.02 eV at 0, −0.01 eV at −1 and +0.05 eV at −2. The results include those changes, while the structures and the relaxation that follows a capture are the first cell's. Any other charge takes the change of the nearest one that was repeated without a trapped carrier. Counting from the valence-band top, the first cell alone gave (+1/0) at 0.79 eV; (0/−1) at 4.38 eV; (−1/−2) at 4.87 eV.", "At the level (+1/0) the hole is localised on a single N (one with 1 C and 2 Si neighbours). Its energy is taken from the orbital that it empties, in the distorted cell with that orbital filled, since r²SCAN would spread it out, and moves with the valence-band top from r²SCAN to HSE06.", "At a charge of 0, it has 4 N at 1.50 to 1.57 Å, where Si had 4 N at 1.74 Å. At a charge of −1, with one unpaired electron and 74% of the atoms' spin on one C, it has 3 N at 1.43 to 1.46 Å, where Si had 4 N at 1.74 Å (of which 1 N is now 2.43 Å away), and lies 0.5 Å off the site. At a charge of −2, it has 3 N at 1.47 to 1.53 Å, where Si had 4 N at 1.74 Å (of which 1 N is now 2.95 Å away), and lies 1.1 Å off the site. At a charge of +1 the defect has the localised hole. 72% of its orbital is on one N, with 10% on another N nearby. The first N's bond to C, of 1.50 Å, lengthens by 1.23 Å, and its 2 bonds to Si, of 1.76 Å, shorten by 0.06 Å. The N moves 0.71 Å relative to those neighbours. A bond breaks between one C and one N, which part from 1.50 to 2.73 Å.", "At a charge of −1 the defect can capture a hole from the valence-band top, which frees 4.40 eV. The atoms then move, by 3.3 amu^½ Å in mass-weighted distance, and give 1.10 eV to phonons, so the emission peaks at 3.30 eV. Of that relaxation, 0.24 eV is the correction for the cell's size, mostly for the ions' polarisation beyond it. The motion and its forces are only those within the cell. By the forces that set off that motion, the phonons' mean energy is 74 meV, and so the Huang–Rhys factor is 15. That makes the band 0.67 eV wide at half its height in the cold, and 0.71 eV at 300 K. The two states' parabolas cross 2.5 eV up, which is the classical barrier to capture without light. Any error in HSE06's gap passes into these energies. Stiff modes rule the phonons' mean energy, so the Huang–Rhys factor is a lower bound. The hole is taken from its band's edge, though by this method it first traps itself in this crystal, by perhaps 0.29 eV, which would lower the zero-phonon line by as much. In our tests of an earlier version of this method in GaN, emission peaks were 0.15 to 0.9 eV too low, or 4 to 26% of its gap.", "By this method a hole also traps itself in the perfect crystal, by perhaps 0.29 eV, so no more than the rest of its depth binds it to the defect.", "With the Fermi level at the valence-band top, the formation energy is 4.76 eV at a charge of +2. By these runs that charge is never stable, and in a larger cell the defect may not keep it.", "N₂ is taken as no richer than at 1000 K and 1 bar, and all else is at 0 K.", "HSE06 often makes so wide a gap too narrow, by a few tenths of an eV or, in the widest, by over 2 eV, so levels may lie further from one edge or both than is given, and one just inside the true gap may be missed. The edges' error also passes into the formation energies of charged states, and of those with a shallow or localised carrier.", "The chemical potentials rest on energies at 0 K in r²SCAN, by our DFT code, of the elements, the host and any competing phases, each relaxed within its symmetry and searched for lower magnetic states in small cells. Those phases were picked from lists of known and predicted crystals by earlier calculations and learned potentials' estimates, so one may have been missed. Unmeasured cells that seem to be only the host with a little of the guest weren't counted."], "on HSE06": ["Our DFT code then relaxed the perfect cell and seven of the defect's structures in HSE06, on the same lattice. The perfect cell's atoms moved by up to 0.01 Å, which gained 0.01 eV, and the defect's structures were given the same moves beforehand. The valence-band top and the gap of 6.13 eV are HSE06's by our DFT code for the crystal's own cell, whose atoms were relaxed likewise, but on a k-mesh and with its symmetry kept. That hardly changed the gap.", "At each structure's end our DFT code searched for a lower electronic state, with the net spin free. The atoms were held in that search, so it can miss a state that is lower only once they have moved. For the states that count it found none more than 0.03 eV lower.", "With r²SCAN, VASP also relaxed the states that are stable or nearly so in a larger supercell, of 168 atoms whose images lie 13.4 Å apart, and corrected them likewise. That changed their energies by +0.03 eV at +1, −0.02 eV at 0, −0.01 eV at −1 and +0.05 eV at −2. HSE06 wasn't run in that cell, and its energies at those charges are given the same changes. Any other charge takes the change of the nearest one that was repeated without a trapped carrier. Where its own hole is spread and not trapped, that state takes the change of the one without it.", "As the Fermi level rises through the gap, the defect's charge goes from +1 to 0, then −1, then −2. (+1/0) lies 0.30 eV above the valence-band top and 5.83 eV below the conduction-band bottom. (0/−1) lies 4.44 eV above the valence-band top and 1.69 eV below the conduction-band bottom. (−1/−2) lies 4.75 eV above the valence-band top and 1.38 eV below the conduction-band bottom.", "Counting from the valence-band top, the study from r²SCAN's energies, in the same gap, has (+1/0) at 0.75 eV; (0/−1) at 4.40 eV; (−1/−2) at 4.93 eV. That study's energy at a charge of +1 isn't plain r²SCAN's, whose self-interaction tends to spread a carrier. The trapped hole's energy is taken from its orbital, as calculated in the same structure without that carrier.", "At a charge of 0, it has 4 N at 1.50 to 1.57 Å, where Si had 4 N at 1.74 Å. At a charge of +1, with one unpaired electron and 69% of the atoms' spin on one N, it has 3 N at 1.38 to 1.41 Å, where Si had 4 N at 1.74 Å (of which 1 N is now 2.67 Å away), and lies 0.6 Å off the site. At a charge of −1, with one unpaired electron and 52% of the atoms' spin on one C, it has 3 N at 1.42 to 1.46 Å, where Si had 4 N at 1.74 Å (of which 1 N is now 2.44 Å away), and lies 0.5 Å off the site. At a charge of −2, it has 3 N at 1.47 to 1.53 Å, where Si had 4 N at 1.74 Å (of which 1 N is now 2.95 Å away), and lies 1.1 Å off the site.", "At a charge of +2 it can rearrange, but the best such structure that was found misses being stable by 0.79 eV where it comes nearest: it has 3 N at 1.35 to 1.43 Å, where Si had 4 N at 1.74 Å (of which 1 N is now 2.12 Å away), and lies 0.3 Å off the site, and one N atom has moved 1.1 Å off its site, and two N have formed a bond of 1.46 Å.", "The defect's own relaxation in HSE06 gained 0.01 eV at +2, 0.03 eV at +1, 0.00 eV at 0, 0.01 eV at −1 and 0.01 eV at −2. With self-interaction taken out, the study in r²SCAN traps a hole 0.75 eV from the valence-band top, at a charge of +1. Methods can differ by half an eV or more on such a carrier, even on one structure.", "At a charge of −1 the defect can capture a hole from the valence-band top, which frees 4.44 eV. The atoms then move, by 3.4 amu^½ Å in mass-weighted distance, and give 1.28 eV to phonons, so the emission peaks at 3.16 eV. Of that relaxation, 0.24 eV is the correction for the cell's size, mostly for the ions' polarisation beyond it. The motion and its forces are only those within the cell. By the forces that set off that motion, the phonons' mean energy is 78 meV, and so the Huang–Rhys factor is 16. That makes the band 0.74 eV wide at half its height in the cold, and 0.78 eV at 300 K. The two states' parabolas cross 2.0 eV up, which is the classical barrier to capture without light. Any error in HSE06's gap passes into these energies. Stiff modes rule the phonons' mean energy, so the Huang–Rhys factor is a lower bound. This hybrid's light, as it's calculated here, wasn't checked against measurement.", "HSE06 often makes so wide a gap too narrow, by a few tenths of an eV or, in the widest, by over 2 eV, so levels may lie further from one edge or both than is given, and one just inside the true gap may be missed.", "The search can miss holes that are trapped on separate anions, and the hybrid was given a further start for them only where its notes say so, on one choice of atoms. So a state with several holes may lie lower than any here, by some tenths of an eV or more, which would move or add levels on the valence band's side."], "on DD-RSH-CAM": ["Our DFT code then relaxed the perfect cell and seven of the defect's structures in DD-RSH-CAM, on the same lattice. The perfect cell's atoms moved by up to 0.02 Å, which gained 0.04 eV, and the defect's structures were given the same moves beforehand. The valence-band top and the gap of 7.26 eV are DD-RSH-CAM's by our DFT code for the crystal's own cell, whose atoms were relaxed likewise, but on a k-mesh and with its symmetry kept. That widened the gap by 0.02 eV. DD-RSH-CAM's share of exact exchange falls from 100% at short range to 25% at long range, which is the inverse of the crystal's electronic permittivity, and is half way between at 0.3 Å.", "At each structure's end our DFT code searched for a lower electronic state, with the net spin free. The atoms were held in that search, so it can miss a state that is lower only once they have moved. For the states that count it found none more than 0.03 eV lower.", "With r²SCAN, VASP also relaxed the states that are stable or nearly so in a larger supercell, of 168 atoms whose images lie 13.4 Å apart, and corrected them likewise. That changed their energies by +0.03 eV at +1, −0.02 eV at 0, −0.01 eV at −1 and +0.05 eV at −2. DD-RSH-CAM wasn't run in that cell, and its energies at those charges are given the same changes. Any other charge takes the change of the nearest one that was repeated without a trapped carrier. Where its own hole is spread and not trapped, that state takes the change of the one without it.", "As the Fermi level rises through the gap, the defect's charge goes from +1 to 0, then −1, then −2. (+1/0) lies 1.15 eV above the valence-band top and 6.11 eV below the conduction-band bottom. (0/−1) lies 4.94 eV above the valence-band top and 2.32 eV below the conduction-band bottom. (−1/−2) lies 5.51 eV above the valence-band top and 1.75 eV below the conduction-band bottom.", "Counting from the valence-band top, the study from r²SCAN's energies, in HSE06's gap of 6.1 eV, has (+1/0) at 0.75 eV; (0/−1) at 4.40 eV; (−1/−2) at 4.93 eV. That puts (+1/0) 5.39 eV, (0/−1) 1.73 eV and (−1/−2) 1.20 eV below HSE06's conduction-band bottom. That study's energy at a charge of +1 isn't plain r²SCAN's, whose self-interaction tends to spread a carrier. The trapped hole's energy is taken from its orbital, as calculated in the same structure without that carrier.", "At a charge of 0, it has 4 N at 1.50 to 1.57 Å, where Si had 4 N at 1.74 Å. At a charge of +1, with one unpaired electron and 72% of the atoms' spin on one N, it has 3 N at 1.38 to 1.40 Å, where Si had 4 N at 1.74 Å (of which 1 N is now 2.68 Å away), and lies 0.6 Å off the site. At a charge of −1, with one unpaired electron and 55% of the atoms' spin on one C, it has 3 N at 1.42 to 1.46 Å, where Si had 4 N at 1.74 Å (of which 1 N is now 2.46 Å away), and lies 0.5 Å off the site. At a charge of −2, it has 3 N at 1.46 to 1.53 Å, where Si had 4 N at 1.74 Å (of which 1 N is now 2.98 Å away), and lies 1.1 Å off the site.", "At a charge of +2 it can rearrange, but the best such structure that was found misses being stable by 0.16 eV where it comes nearest: it has 3 N at 1.34 to 1.43 Å, where Si had 4 N at 1.74 Å (of which 1 N is now 2.14 Å away), and lies 0.3 Å off the site, and one N atom has moved 1.2 Å off its site, and two N have formed a bond of 1.46 Å.", "The defect's own relaxation in DD-RSH-CAM gained 0.03 eV at +2, 0.04 eV at +1, 0.01 eV at 0, 0.02 eV at −1 and 0.02 eV at −2. With self-interaction taken out, the study in r²SCAN traps a hole 0.75 eV from the valence-band top, at a charge of +1. Methods can differ by half an eV or more on such a carrier, even on one structure.", "At a charge of −1 the defect can capture a hole from the valence-band top, which frees 4.94 eV. The atoms then move, by 3.4 amu^½ Å in mass-weighted distance, and give 1.21 eV to phonons, so the emission peaks at 3.74 eV. Of that relaxation, 0.24 eV is the correction for the cell's size, mostly for the ions' polarisation beyond it. The motion and its forces are only those within the cell. By the forces that set off that motion, the phonons' mean energy is 86 meV, and so the Huang–Rhys factor is 14. That makes the band 0.76 eV wide at half its height in the cold, and 0.79 eV at 300 K. The two states' parabolas cross 2.9 eV up, which is the classical barrier to capture without light. Any error in DD-RSH-CAM's gap passes into these energies. Stiff modes rule the phonons' mean energy, so the Huang–Rhys factor is a lower bound. This hybrid's light, as it's calculated here, wasn't checked against measurement.", "The search can miss holes that are trapped on separate anions, and the hybrid was given a further start for them only where its notes say so, on one choice of atoms. So a state with several holes may lie lower than any here, by some tenths of an eV or more, which would move or add levels on the valence band's side."]}, "run_times": ["HSE06 single point, with a search for lower states, in our DFT code, 2 runs (84 atoms): 166 to 182 s each on 8 vCPUs (AMD EPYC, Intel Xeon).", "HSE06 relaxation, with a search for lower states, in our DFT code (84 atoms): 9 s on one H200.", "HSE06 band edges of the host in our DFT code (28 atoms): 16 s on 16 vCPUs (AMD EPYC).", "HSE06 relaxation of the host's own cell in our DFT code (28 atoms): 45 s on 8 vCPUs (AMD EPYC).", "HSE06 band edges of the host in our DFT code (28 atoms): 135 s on 8 vCPUs (Intel Xeon).", "HSE06 relaxation, with a search for lower states, in our DFT code, 7 runs (84 atoms): 198 to 714 s each on 8 vCPUs (AMD EPYC, Intel Xeon).", "DD-RSH-CAM single point, with a search for lower states, in our DFT code, 2 runs (84 atoms): 237 to 242 s each on 8 vCPUs (AMD EPYC, Intel Xeon).", "DD-RSH-CAM relaxation, with a search for lower states, in our DFT code (84 atoms): 12 s on one H200.", "DD-RSH-CAM band edges of the host in our DFT code (28 atoms): 34 s on 16 vCPUs (AMD EPYC).", "DD-RSH-CAM relaxation of the host's own cell in our DFT code (28 atoms): 90 s on 8 vCPUs (AMD EPYC).", "DD-RSH-CAM band edges of the host in our DFT code (28 atoms): 92 s on 8 vCPUs (AMD EPYC).", "DD-RSH-CAM relaxation, with a search for lower states, in our DFT code, 7 runs (84 atoms): 389 to 1,014 s each on 8 vCPUs (Intel Xeon).", "HSE06 single point of a reference in our DFT code, 2 runs (2 to 4 atoms): 13 to 26 s each on 8 vCPUs (AMD EPYC).", "r²SCAN single point, with a search for lower states, in our DFT code, 5 runs (84 atoms): 33 to 66 s each on 8 vCPUs (AMD EPYC, Intel Xeon).", "r²SCAN single point of a reference in our DFT code, 2 runs (2 to 4 atoms): 3 to 4 s each on 8 vCPUs (AMD EPYC).", "G₀W₀ of the host in our DFT code (28 atoms): 11 s on 16 vCPUs (AMD EPYC).", "G₀W₀ of a doped supercell in our DFT code, 2 runs (84 atoms): 116 to 118 s each on 16 vCPUs (Intel Xeon)."]}